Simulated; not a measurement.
{"formula": "CsI", "space_group": "Pm-3m", "property": "an insulator's quasiparticle gap, as photoemission measures it", "method": {"name": "a repeat of G₀W₀, starting from the crystal as relaxed in r²SCAN+rVV10", "program": "VASP 6.6.1", "settings": {"start": "r²SCAN"}, "as_run": ["G₀W₀ was repeated only on a coarser k-mesh and with the smaller bases, with no estimate of the repeat's own error. The corrections for finer meshes and for the largest basis are our DFT code's in both results, and are unchecked."], "by_quantity": ["band gap, least direct gap: G₀W₀ from r²SCAN"], "the_first_calculation_in_general": "One step of many-body perturbation theory corrects a starting functional's band edges for screened exchange and correlation. Excitons, phonons and spin–orbit coupling, which usually lower absorption edges, are left out. Started from r²SCAN it averaged 0.1 eV above 24 simple solids' measured gaps, and started from HSE06 0.3, scattering by 0.2. From r²SCAN, shallow filled d levels left gaps too narrow, by 1.4 eV in CuCl and 0.5 in ZnO, probably partly because our basis is incomplete. Our DFT code calculates the quasiparticle levels. Our own scripts extrapolate them in plane waves and k-points, interpolate the corrections onto the crystal's denser bands, and for heavy atoms may estimate spin–orbit coupling from its effect in r²SCAN."}, "notes": ["VASP repeated G₀W₀ from r²SCAN on the ground state's structure, with its own PAW files, on 32 k-points. VASP also repeated the runs that extrapolate the basis, up to a cutoff of 260 eV in the screening, on a coarse mesh. The corrections for finer meshes and higher cutoffs are our DFT code's."], "caution": "Some of these results are doubtful; see the notes after them.", "structure": {"cell": {"a": 4.537}, "sites": [["Cs", "1a", 0, 0, 0], ["I", "1b", 0.5, 0.5, 0.5]], "relaxed_in": "r²SCAN+rVV10", "starting_structure": "a measured one from the Crystallography Open Database"}, "values": {"band_gap_by_G₀W₀_from_r²SCAN_in_eV": 6.36, "least_direct_gap_by_G₀W₀_from_r²SCAN_in_eV": 6.46, "excess_of_the_least_direct_gap_over_the_band_gap_by_G₀W₀_from_r²SCAN_in_eV": 0.1}, "notes_on_the_results": {"notes": ["Band gap by G₀W₀: 6.36 eV with VASP's runs in place of those of our DFT code, against 6.33 from our DFT code alone. The least direct gap is 6.46 eV, against 6.42.", "G₀W₀ was repeated only on a coarser k-mesh and with the smaller bases, with no estimate of the repeat's own error. The corrections for finer meshes and for the largest basis are our DFT code's in both results, and are unchecked."]}, "run_times": {"this_calculation": ["VASP, G₀W₀@r²SCAN quasiparticle energies with their ground state, 4 runs (2 atoms): from 28 s (4 k-points, 464 bands, 165 eV screening cutoff) to 1.8 min (4 k-points, 912 bands, 260 eV screening cutoff) on 16 vCPUs, summing to 4.3 min."]}}